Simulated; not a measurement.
{"formula": "CsTc3Se4Br2", "space_group": "P2_1/c", "property": "spin–orbit splittings at the band edges", "method": {"name": "r²SCAN with spin–orbit coupling", "program": "dft", "known_error": "In our tests on 11 semiconductors with no atom heavier than tellurium, r²SCAN's split-off energies were typically 5% under the measured ones (in Carrier and Wei, arXiv:cond-mat/0403409), while its gaps are usually too narrow, and its spin splittings have had only one test against measurement (Sakano et al., arXiv:1205.3005)."}, "notes": ["The bands, and so the gap, were made self-consistent with spin–orbit coupling, with no atom moved.", "The crystal has an inversion, which with time reversal keeps every level twofold, so no band's spins are split.", "Coordinates of k are in the reciprocal axes of the conventional cell.", "The remaining notes are on the crystal's structure and ground state.", "The gap in r²SCAN+rVV10 is typically 20 to 30% too narrow, by our tests."], "caution": "Some of these results are doubtful; see the notes after them.", "structure": {"cell": {"a": 6.551, "b": 18.659, "c": 9.91, "beta": 115.65}, "sites": [["Cs", "4e", 0.048, 0.1895, 0.0522], ["Tc", "4e", 0.1427, 0.5802, 0.1099], ["Tc", "4e", 0.1759, 0.0598, 0.6557], ["Tc", "4e", 0.2109, 0.0048, 0.4264], ["Se", "4e", 0.1068, 0.5233, 0.3292], ["Se", "4e", 0.1749, 0.6269, 0.8827], ["Se", "4e", 0.2385, 0.1367, 0.47], ["Se", "4e", 0.4849, 0.0158, 0.299], ["Br", "4e", 0.3254, 0.6968, 0.2512], ["Br", "4e", 0.4121, 0.1451, 0.8686]], "relaxed_in": "r²SCAN+rVV10", "starting_structure": "a calculated one from the Materials Project"}, "values": {"r²SCAN_gap_without_the_coupling_eV": 1.19, "r²SCAN_gap_with_the_coupling_eV": 1.11, "valence_top_at": "Γ", "conduction_bottom_at": "near k = (0.48, 0.05, −0.47)", "valence_spin_splitting_meV": 0, "valence_spin_splitting_coefficient_α_eV_Å": 0, "conduction_spin_splitting_meV": 0, "conduction_spin_splitting_coefficient_α_eV_Å": 0}, "ground_state": {"method": "r²SCAN+rVV10", "program": "dft", "energy_above_hull_meV_per_atom": 0, "magnetic_order": "none"}, "notes_on_the_results": {"notes": ["Without the coupling, the valence edge at Γ has three levels within 169 meV. With it, the second pair of levels there lies 47 meV lower than the first, and the third 213 meV lower. The closest fit to one threefold level has a split-off energy of 104 meV. That doesn't count as a value, since without the coupling another level lies only 24 meV beyond them, and may be among those pairs.", "Without the coupling, the conduction edge isn't a threefold level that lies clear of the other bands, so it gets no split-off energy."]}, "run_times": {"this_property": ["r²SCAN single point (40 atoms, 10 k-points): 73 s on 4 vCPUs (Intel Xeon).", "r²SCAN single point (40 atoms, 40 k-points): 34 s on 16 vCPUs (Intel Xeon).", "r²SCAN single point with band energies, 3 runs (40 atoms, 10 k-points): from 12 s (bands at 10 k-points) to 53 s (bands at 43 k-points) on 16 vCPUs, summing to 1.8 min.", "r²SCAN+SOC single point with band energies (40 atoms, 10 k-points, with a search for the band edges over many further k-points): 77 s on 16 vCPUs (AMD EPYC).", "Together these used 64 vCPU-minutes."]}}